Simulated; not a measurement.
{"formula": "UOF4", "space_group": "R3m", "property": "phonon spectrum", "method": {"name": "harmonic phonons by finite displacements in r²SCAN", "program": "The DFT code for the forces and phonopy 4.13 for the interpolation, with our own scripts for the force constants and sums", "known_error": "In our tests of r²SCAN on insulators without moments, the highest optical frequency at Γ, without any longitudinal shift, was typically 1.3% from the measured one (91 crystals) and the entropy at 298 K 1.2% (62), with nine in ten within about 6 and 4%, but one soft polar mode was 30% too low."}, "notes": ["The force constants are from frozen waves at 4 distinct wavevectors, on a superlattice that is at least 11 Å across.", "The LO–TO splitting is from Born charges and ε∞ found by perturbation theory with r²SCAN.", "The optical frequencies at Γ are without the shift of the longitudinal modes.", "The sums over the modes are given whether or not the crystal survives to each temperature, and leave out anharmonicity and thermal expansion.", "An instability between the calculated wavevectors could be missed, as could a weak one to a uniform strain.", "The Debye temperature is that of a Debye spectrum with the same mean frequency, and can lie far from the usual one, which rests on the sound waves.", "A negative frequency is an imaginary one.", "Wavevectors q are in the reciprocal axes of the conventional cell. After ≡ comes the shortest equivalent one.", "The vibrations are calculated without spin–orbit coupling, which can shift them with such heavy atoms.", "The remaining notes are on the crystal's structure and ground state.", "Where empty 5f levels set the gap, that in r²SCAN can be far narrower than a hybrid functional's, and we haven't tested it against measurement.", "With spin–orbit coupling a gap in r²SCAN is usually too narrow, so it needn't be nearer the real one than the gap without."], "caution": "Some of these results are doubtful; see the notes after them.", "structure": {"cell": {"a": 13.348, "c": 5.68}, "sites": [["U", "9b", 0.1379, 0.8621, 0], ["O", "9b", 0.196, 0.804, 0.2012], ["F", "9b", 0.0748, 0.9252, 0.7718], ["F", "9b", 0.0774, 0.9226, 0.261], ["F", "18c", 0.0912, 0.3801, 0.7485]], "relaxed_in": "r²SCAN", "starting_structure": "a measured one from the Crystallography Open Database"}, "values": {"has_imaginary_modes": null, "highest_frequency_cm-1": 930, "optical_frequencies_at_gamma_cm-1": [10, 10, 45, 50, 57, 57, 76, 76, 84, 105, 115, 115, 134, 134, 142, 142, 146, 180, 180, 191, 191, 191, 195, 200, 211, 211, 221, 225, 235, 235, 258, 259, 259, 271, 271, 271, 304, 326, 328, 328, 460, 460, 543, 543, 554, 642, 642, 647, 907, 916, 916], "highest_longitudinal_frequency_at_gamma_cm-1": 924, "frequencies_at_zone_boundary_cm-1": {"q = (0, 1/2, 1) ≡ (1/2, 1/2, 0)": [4, 9, 22, 33, 36, 47, 49, 67, 74, 81, 82, 91, 94, 102, 119, 119, 132, 144, 153, 154, 169, 173, 192, 193, 201, 208, 212, 213, 217, 219, 235, 236, 244, 248, 252, 259, 266, 274, 277, 311, 315, 328, 428, 451, 486, 541, 544, 559, 639, 642, 658, 909, 914, 925], "q = (0, 0, 3/2) ≡ (0, 1, 1/2)": [26, 29, 29, 45, 45, 45, 46, 52, 52, 88, 91, 91, 112, 113, 116, 116, 140, 140, 155, 158, 158, 180, 186, 186, 190, 190, 197, 213, 213, 213, 242, 248, 248, 248, 256, 258, 258, 278, 278, 327, 327, 327, 383, 383, 497, 551, 551, 595, 637, 637, 646, 909, 920, 920], "q = (1/2, 0, 1/2)": [28, 29, 38, 48, 51, 55, 59, 74, 78, 83, 84, 100, 102, 104, 114, 131, 135, 139, 143, 144, 172, 172, 179, 181, 200, 202, 210, 211, 214, 214, 236, 239, 246, 251, 252, 262, 270, 271, 274, 312, 315, 327, 395, 444, 459, 555, 564, 577, 636, 639, 650, 910, 916, 925]}, "dispersion_cm-1": {"(ζ, 0, 0)": {"ζ = 0": [0, 0, 0, 10, 13, 45, 50, 57, 58, 76, 77, 84, 105, 115, 117, 134, 137, 142, 146, 170, 181, 181, 191, 191, 195, 200, 201, 211, 221, 223, 225, 235, 235, 258, 259, 263, 271, 271, 271, 304, 326, 328, 409, 460, 492, 543, 545, 554, 642, 647, 652, 907, 916, 924], "ζ = 3/4*": [6, 8, 32, 35, 40, 42, 47, 58, 73, 82, 85, 91, 95, 112, 115, 123, 131, 138, 152, 161, 164, 173, 193, 193, 204, 206, 211, 214, 218, 219, 235, 238, 242, 247, 252, 260, 266, 275, 276, 310, 318, 328, 428, 448, 487, 542, 542, 560, 640, 641, 658, 909, 913, 925], "ζ = 3/2": [4, 9, 22, 33, 36, 47, 49, 67, 74, 81, 82, 91, 94, 102, 119, 119, 132, 144, 153, 154, 169, 173, 192, 193, 201, 208, 212, 213, 217, 219, 235, 236, 244, 248, 252, 259, 266, 274, 277, 311, 315, 328, 428, 451, 486, 541, 544, 559, 639, 642, 658, 909, 914, 925]}, "(ζ, ζ, 0)": {"ζ = 0": [0, 0, 0, 10, 13, 45, 50, 57, 58, 76, 77, 84, 105, 115, 117, 134, 137, 142, 146, 170, 181, 181, 191, 191, 195, 200, 201, 211, 221, 223, 225, 235, 235, 258, 259, 263, 271, 271, 271, 304, 326, 328, 409, 460, 492, 543, 545, 554, 642, 647, 652, 907, 916, 924], "ζ = 1/3*": [-7, 9, 21, 30, 39, 45, 50, 62, 69, 72, 80, 95, 99, 107, 114, 126, 134, 144, 149, 160, 171, 174, 192, 193, 199, 205, 211, 213, 218, 220, 232, 236, 241, 249, 256, 260, 267, 273, 276, 307, 320, 328, 422, 455, 488, 541, 544, 558, 640, 643, 657, 908, 914, 924], "ζ = 1/2": [4, 9, 22, 33, 36, 47, 49, 67, 74, 81, 82, 91, 94, 102, 119, 119, 132, 144, 153, 154, 169, 173, 192, 193, 201, 208, 212, 213, 217, 219, 235, 236, 244, 248, 252, 259, 266, 274, 277, 311, 315, 328, 428, 451, 486, 541, 544, 559, 639, 642, 658, 909, 914, 925]}, "(0, 0, ζ)": {"ζ = 0": [0, 0, 0, 10, 10, 45, 50, 57, 57, 76, 76, 84, 105, 115, 115, 134, 134, 142, 142, 146, 181, 181, 191, 191, 193, 195, 211, 211, 213, 225, 235, 235, 244, 259, 259, 261, 271, 271, 271, 304, 328, 328, 374, 460, 460, 543, 543, 582, 642, 642, 653, 916, 916, 922], "ζ = 3/4*": [24, 24, 44, 44, 45, 47, 72, 72, 75, 88, 88, 90, 96, 115, 115, 124, 130, 130, 150, 150, 168, 170, 186, 186, 208, 211, 211, 213, 217, 217, 239, 239, 242, 246, 246, 265, 266, 275, 275, 316, 316, 320, 439, 449, 449, 555, 555, 563, 637, 637, 657, 910, 910, 930], "ζ = 3/2": [26, 29, 29, 45, 45, 45, 46, 52, 52, 88, 91, 91, 112, 113, 116, 116, 140, 140, 155, 158, 158, 180, 186, 186, 190, 190, 197, 213, 213, 213, 242, 248, 248, 248, 256, 258, 258, 278, 278, 327, 327, 327, 383, 383, 497, 551, 551, 595, 637, 637, 646, 909, 920, 920]}}, "density_of_states": {"bin_width_cm-1": 50, "percent_of_modes": [11, 12, 12, 11, 16, 10, 6, 1, 2, 2, 2, 4, 4, 2, 0, 0, 0, 0, 6]}, "mean_frequency_cm-1": 270, "mean_frequency_by_element_cm-1": {"U": 146, "O": 410, "F": 266}, "debye_temperature_of_the_mean_frequency_K": 518, "widest_gap_cm-1": 248, "branch_groups": [{"branches": 39, "range_cm-1": [0, 278], "kinetic_energy_percent": {"F": 63, "U": 21, "O": 16}}, {"branches": 3, "range_cm-1": [304, 329], "kinetic_energy_percent": {"F": 98}}, {"branches": 3, "range_cm-1": [374, 498], "kinetic_energy_percent": {"F": 95}}, {"branches": 3, "range_cm-1": [541, 595], "kinetic_energy_percent": {"F": 92}}, {"branches": 3, "range_cm-1": [636, 659], "kinetic_energy_percent": {"F": 93}}, {"branches": 3, "range_cm-1": [907, 930], "kinetic_energy_percent": {"O": 90}}], "zero_point_energy_meV_per_atom": 50.2, "vibrational_free_energy_meV_per_atom": {"50 K": 49, "100 K": 45, "200 K": 27, "298 K": 0, "600 K": -121, "1000 K": -338}, "vibrational_entropy_J_per_K_mol_atoms": {"50 K": 5.0, "100 K": 11.5, "200 K": 22.3, "298 K": 30.1, "600 K": 45.8, "1000 K": 58.1}, "isochoric_heat_capacity_J_per_K_mol_atoms": {"50 K": 6.5, "100 K": 12.4, "200 K": 18.3, "298 K": 20.9, "600 K": 23.6, "1000 K": 24.4}, "isochoric_specific_heat_at_298_K_J_per_g_K": 0.38, "mean_on_site_force_constant_N_per_m": {"U": 751, "O": 267, "F": 115}, "rms_displacement_along_one_axis_at_298_K_Å": null, "rms_displacement_along_one_axis_at_0_K_Å": null, "rms_displacement_by_axis_at_298_K_Å": null}, "ground_state": {"method": "r²SCAN", "program": "dft", "energy_above_hull_meV_per_atom": 27, "magnetic_order": "none"}, "notes_on_the_results": {"notes": ["No mode is imaginary at the wavevectors that were calculated. Between them the interpolation dips to 9i cm⁻¹ in a few modes, which is probably its own error. Calculated directly at q = (1/4, 1/4, 0), where it gave 9i, the lowest mode is 2 cm⁻¹.", "The mode of 4 cm⁻¹ at q = (0, 1/2, 1) ≡ (1/2, 1/2, 0) is within the calculation's noise of zero, and so might be imaginary.", "The zone's boundary is listed only where a wave doubles the cell. The softest mode there has 60% of its kinetic energy on F and 35% on U. F moves furthest.", "The displacements are unsettled and may be far off, and the sums at 50 to 200 K are less sure than the rest, since they rest on the longest waves, which the interpolation makes too soft.", "The dispersion's lines are in the reciprocal axes of the conventional cell, and run from Γ up to the wave that doubles the primitive cell. A point with * is interpolated, which is least sure for the lowest branches, and can make a real mode imaginary. At ζ = 0 the longitudinal modes have their shift for that direction. Here the interpolation may well make the lowest modes too soft."]}, "run_times": {"this_property": ["r²SCAN single point, 24 runs (18 atoms): from 25 s (56 k-points) to 53 s (80 k-points) on 4 vCPUs (AMD EPYC), summing to 13 min.", "r²SCAN single point, 96 runs: from 17 s (36 atoms, 28 k-points) to 51 s (72 atoms, 20 k-points) on 16 vCPUs, summing to 44 min.", "r²SCAN DFPT permittivity and Born charges with their ground state (18 atoms, 80 k-points, 96-point k-mesh for the field's response in a reduced basis): 4.0 min on 16 vCPUs (AMD EPYC).", "phonopy, phonon spectrum and thermal properties from given force constants (18 atoms): 5 s on 4 vCPUs (AMD EPYC).", "phonopy, phonon density of states from given force constants (18 atoms): 2 s on 4 vCPUs (AMD EPYC).", "phonopy, phonon dispersion from given force constants (18 atoms): 2 s on 4 vCPUs (AMD EPYC).", "Together these used 14 vCPU-hours."]}}